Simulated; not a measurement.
{"formula": "CsAg5Te3", "space_group": "P4_2/mnm", "property": "relaxed structure and ground state", "method": {"name": "SCAN", "program": "VASP 6.6.1", "in_general": "The crystal is relaxed with density functional theory in VASP, a plane-wave PAW code, using SCAN, a meta-GGA functional, with spin. DFT starts from a learned potential's guess (PET-MAD or PET-OMat) where that lies near the starting structure, and from the starting structure too where the guess goes far. A few collinear magnetic orders are tried wherever a moment survives, and the relaxation keeps the starting symmetry unless such an order lowers it. All this is at 0 K, for perfectly ordered crystals, without zero-point energy, spin–orbit coupling, a Hubbard U or long-range dispersion forces. VASP gives the energies, forces and stresses, and our own optimiser moves the atoms and the cell, with the stress corrected for the finite cutoff.", "caveats": ["Spin–orbit coupling, which is left out, may narrow or close this gap. In our tests on 257 tellurides, pooled over methods from PBE and r²SCAN to hybrids and G₀W₀, it took 0.2 eV off the gap in the median, and up to 0.6."]}, "values": {"volume_Å3_per_atom": 27.23, "density_g_per_cm3": 7.15, "formation_energy_eV_per_atom": -0.339, "band_gap_eV": 0.12, "least_direct_gap_eV": 0.12, "magnetic_order": "none"}, "structure": {"cell": {"a": 14.671, "c": 4.555}, "sites": [["Cs", "4f", 0.1112, 0.1112, 0], ["Ag", "4g", 0.1815, 0.8185, 0], ["Ag", "8i", 0.0144, 0.3966, 0], ["Ag", "8i", 0.2099, 0.4153, 0], ["Te", "4f", 0.3966, 0.3966, 0], ["Te", "8i", 0.1742, 0.6141, 0]], "relaxed_in": "SCAN", "starting_structure": "a measured one from the Crystallography Open Database", "before_relaxation": {"space_group": "P4_2/mnm", "cell": {"a": 14.672, "c": 4.601}, "sites": [["Cs", "4f", 0.1133, 0.1133, 0], ["Ag", "4g", 0.1762, 0.8238, 0], ["Ag", "8i", 0.0177, 0.3955, 0], ["Ag", "8i", 0.2142, 0.4184, 0], ["Te", "4f", 0.4003, 0.4003, 0], ["Te", "8i", 0.1721, 0.6154, 0]]}}, "measured": ["Measured at an unlisted temperature: a = 14.672 Å and c = 4.601 Å (Li et al., Journal of Alloys and Compounds, 1995; COD 1509919). The relaxed volume is 1.0% smaller. In the measured cell, the relaxed fractional coordinates put every atom within 0.11 Å of its measured place."], "notes_on_the_results": {"notes": ["Relaxed CsAg₅Te₃: space group P4_2/mnm, 36 atoms in the primitive cell, 27.23 Å³ per atom, 7.15 g/cm³", "Neighbours: Cs has 8 Te at 3.89 Å [CsTe₈ cube]. Ag1 has 4 Te (2 at 2.80 and 2 at 3.00 Å) and 4 Ag at 3.12 Å [AgTe₄ tetrahedron, angles 94 to 113°]. Ag2 has 3 Te (1 at 2.77 and 2 at 2.90 Å) and 8 Ag at 2.88 to 3.14 Å. Ag3 has 4 Te (1 at 2.75, 1 at 2.96 and 2 at 2.98 Å) and 5 Ag (1 at 2.88 and 4 at 3.12 Å) [AgTe₄ tetrahedron, angles 100 to 115°]. Te1 has 4 Ag (2 at 2.75 and 2 at 2.80 Å) and 4 Cs at 3.89 Å [TeAg₄Cs₄ square antiprism]. Te2 has 7 Ag at 2.77 to 3.00 Å and 2 Cs at 3.89 Å.", "Formation energy: −0.339 eV per atom, from bcc Cs (space group Im-3m), fcc Ag (space group Fm-3m) and trigonal Te (space group P3_121).", "Magnetism: no moments survive from a start with parallel spins.", "Band gap (SCAN): 0.12 eV, direct, at Γ. Spin–orbit coupling, which is left out, may narrow or close this gap. In our tests on 257 tellurides, pooled over methods from PBE and r²SCAN to hybrids and G₀W₀, it took 0.2 eV off the gap in the median, and up to 0.6."]}, "run_times": {"this_calculation": ["The learned potential PET-MAD, first guess at the structure, which DFT may not use (36 atoms): 12 s on 4 vCPUs (AMD EPYC).", "VASP, SCAN single point, 3 runs (36 atoms): from 16 min (6 k-points, spin-polarised, light settings) to 27 min (32 k-points) on 16 vCPUs, summing to 59 min.", "The learned potential PET-OMat, finite-difference Hessian to precondition DFT's relaxation (36 atoms): 14 s on 4 vCPUs (AMD EPYC).", "VASP, SCAN relaxation (36 atoms, 20 k-points, 7 steps): 1.7 h on 16 vCPUs (AMD EPYC).", "VASP, SCAN single point with band energies (36 atoms, 20 k-points, bands at 36 k-points): 78 min on 16 vCPUs (AMD EPYC).", "Together these used 64 vCPU-hours."]}}